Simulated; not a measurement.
{"formula": "CsH2I", "space_group": "Pmmn", "property": "spin–orbit splittings at the band edges", "method": {"name": "r²SCAN with spin–orbit coupling", "program": "dft", "known_error": "In our tests on 11 semiconductors with no atom heavier than tellurium, r²SCAN's split-off energies were typically 5% under the measured ones (in Carrier and Wei, arXiv:cond-mat/0403409), while its gaps are usually too narrow, and its spin splittings have had only one test against measurement (Sakano et al., arXiv:1205.3005)."}, "notes": ["The bands, and so the gap, were made self-consistent with spin–orbit coupling, with no atom moved.", "The crystal has an inversion, which with time reversal keeps every level twofold, so no band's spins are split.", "The remaining notes are on the crystal's structure and ground state.", "The gap in r²SCAN+rVV10 is typically 20 to 30% too narrow, by our tests.", "With spin–orbit coupling a gap in r²SCAN+rVV10 is usually too narrow, so it needn't be nearer the real one than the gap without."], "structure": {"origin_choice": 2, "cell": {"a": 5.42, "b": 5.599, "c": 7.929}, "sites": [["Cs", "2a", 0.25, 0.25, 0.2502], ["H", "4e", 0.25, 0.6833, 0.5316], ["I", "2a", 0.25, 0.25, 0.7724]], "relaxed_in": "r²SCAN+rVV10", "starting_structure": "a calculated one from the Alexandria database"}, "values": {"r²SCAN_gap_without_the_coupling_eV": 4.78, "r²SCAN_gap_with_the_coupling_eV": 4.53, "valence_top_at": "Γ", "conduction_bottom_at": "Γ", "valence_spin_splitting_meV": 0, "valence_spin_splitting_coefficient_α_eV_Å": 0, "conduction_spin_splitting_meV": 0, "conduction_spin_splitting_coefficient_α_eV_Å": 0}, "ground_state": {"method": "r²SCAN+rVV10", "program": "dft", "energy_above_hull_meV_per_atom": 28, "magnetic_order": "none"}, "notes_on_the_results": {"notes": ["Without the coupling, neither edge is a threefold level that lies clear of the other bands, so no split-off energy is given."]}, "run_times": {"this_property": ["r²SCAN single point, 2 runs (8 atoms): 5 s (36 k-points) and 9 s (150 k-points) on 4 vCPUs (Intel Xeon).", "r²SCAN single point with band energies, 2 runs (8 atoms, 36 k-points): 7 s (bands at 18 k-points) and 18 s (bands at 70 k-points) on 4 vCPUs (Intel Xeon).", "r²SCAN+SOC single point with band energies (8 atoms, 36 k-points, with a search for the band edges over many further k-points): 7 s on 16 vCPUs (Intel Xeon).", "Together these used 4.5 vCPU-minutes."]}}